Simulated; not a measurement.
{"formula": "LaY2In3Te6", "space_group": "C2/m", "property": "effective masses", "method": {"name": "r²SCAN+rVV10 without spin–orbit coupling or phonons, as the bare bands' conductivity masses, averaged over each edge's carriers at 300 K", "program": "The DFT code and BoltzTraP2 26.3.1", "known_error": "In our tests against HSE06 with spin–orbit coupling, r²SCAN's mean masses were 8% off for the electrons of 12 semiconductors and 13% off for the holes of nine, which were mostly too light."}, "notes": ["A carrier's mass is the harmonic mean over directions.", "The distance to the next band is the least at one k-point, among the states within 0.1 eV of the edge.", "Spin–orbit coupling on its heavy atoms can change the masses markedly.", "Coordinates of k are in the reciprocal axes of the conventional cell."], "caution": "The crystal's structure or ground state is in some doubt; see the notes after the results.", "structure": {"cell": {"a": 7.71, "b": 13.337, "c": 8.412, "beta": 107.75}, "sites": [["La", "2a", 0, 0, 0], ["Y", "4g", 0, 0.333, 0], ["In", "2d", 0, 0.5, 0.5], ["In", "4h", 0, 0.1638, 0.5], ["Te", "4i", 0.2712, 0, 0.7781], ["Te", "8j", 0.2479, 0.1725, 0.226]], "relaxed_in": "r²SCAN+rVV10", "starting_structure": "a calculated one from the Alexandria database"}, "values": {"electron_mass_mₑ": 0.62, "electron_masses_by_direction_mₑ": {"along a": 0.38, "along b": 0.55, "normal to the ab plane": 2.5}, "electron_density_of_states_mass_mₑ": 1.9, "effective_density_of_conduction_states_at_300_K_per_cm3": 6.3e+19, "conduction_bottom_at": "zone-boundary point k = (0.5, 0.5, −0.5)", "distance_to_the_next_conduction_band_eV": 0.09, "hole_mass_mₑ": 0.19, "hole_masses_by_direction_mₑ": {"normal to the ab plane": 0.15, "along a": 0.21, "along b": 0.21}, "hole_density_of_states_mass_mₑ": 0.18, "effective_density_of_valence_states_at_300_K_per_cm3": 1.9e+18, "valence_top_at": "zone-boundary point k = (0, 0, 0.5)", "distance_to_the_next_valence_band_eV": 1.6}, "ground_state": {"method": "r²SCAN+rVV10", "program": "dft", "energy_above_hull_meV_per_atom": 53, "magnetic_order": "none"}, "notes_on_the_results": {"notes": ["The remaining notes are on the crystal's structure and ground state.", "In r²SCAN+rVV10, a gap as narrow as this crystal's is often half the real one, or less."]}, "run_times": {"this_property": ["r²SCAN+rVV10 single point with band energies, 6 runs (12 atoms, 63 k-points): from 12 s (bands at 46 k-points) to 41 s (bands at 320 k-points) on 16 vCPUs (AMD EPYC), summing to 3.1 min.", "BoltzTraP2, band interpolation and Boltzmann transport (12 atoms, 4 bands, 725 irreducible k-points): 35 s on 4 vCPUs (AMD EPYC).", "Together these used 52 vCPU-minutes."]}}